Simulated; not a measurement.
{"material": "Sc₃CoC₄ on 6H-SiC(000-1)", "family": "contacts to silicon carbide", "design": {"semiconductor": "6H-SiC", "face": "(000-1)", "contact": "Sc3CoC4"}, "name": "Sc₃CoC₄ on 6H-SiC(000-1)", "semiconductor": "6H-SiC", "semiconductor_face": "(000-1)", "contact": "Sc3CoC4", "contact_structure": "relaxed from COD 4109719", "contact_space_group": "Immm", "spin": "none, so any magnetic order is left out", "terminating_element": null, "segregated_element": null, "method": "Periodic cells of alternating semiconductor and contact, each with two interfaces and its own orientation of the contact, which takes the strain. The learned potential PET-MAD chose each cell's endings and arrangement. Our DFT code then relaxed all but the semiconductor's middle in r²SCAN (PAW, 480 eV). A barrier joins r²SCAN's Fermi level to the bulk's HSE06 band edges through the electrostatic potential in that middle, with spin–orbit coupling in the valence edge. It is the named face's, and the interface energy is the mean of that face's and the opposite one's. The interface energy is against the bulk semiconductor and the strained contact, whose strain energy is the learned potential's, at the chemical potentials given, which are in the middle of any range that is left free, and against the pure element for any added atoms. That with no reservoir has each cell at the potentials that favour it least, of those that the two crystals allow. A relaxation has settled once its forces are under 0.12 eV/Å and the next step promises under 0.03 eV, or once they are under 0.35 eV/Å and two steps have gained under 0.03 eV.", "check_against_measurements": {"summary": "This method failed its comparison with measurements on such contacts. Against 8 published barriers of cleanly laid or reacted contacts on bare 6H-SiC, it was 0.39 eV off (root mean square), and 0.18 eV too high on average. Seven more, on oxygen-covered 3C-SiC, were 0.71 eV too low. Over all 15, the difference between two contacts was 0.51 eV off, which is worse than the 0.41 eV of predicting none, and had the right sign in only 12 of 23 pairs that differ by 0.2 eV or more. Most compounds, and interface energies, are unchecked. The calculated gaps are 0.11 to 0.14 eV under the measured ones in Hara's thesis (Kyoto University). So these values are this method's, and aren't known to be a real contact's.", "properties": {}}, "notes": ["with one cell, the barrier is that of the arrangement found, and another search could give a different one", "on this polar face the barrier is rough, as the potential's slope in the semiconductor's middle is followed in a straight line to the face", "every interface is clean and at 0 K; the search lets the outer 3 to 4 Å of each crystal mix, which for a reactive metal can take up most or all of the contact, as that may be only 11 Å thick", "the search is short and can miss the lowest arrangement, and the barriers have no image lowering or band bending", "the k-mesh is shifted to leave out the zone's centre, so states at a band's very edge aren't sampled; a negative barrier means that the Fermi level lies in the band, and its size is rough", "VASP supplied the band edges' small steps from the k-mesh to the true extrema, and the spin–orbit shift", "the search could add or remove outer atoms, so the element that meets the contact needn't be the one that usually ends this face"], "electron_barrier_eV": 0.83, "hole_barrier_eV": 2.08, "hse06_band_gap_eV": 2.91, "interface_energy_J_per_m2": 1.52, "interface_energy_with_no_reservoir_J_per_m2": 2.35, "values_are": "means over the cells", "cells_without_a_result": 0, "barrier_standard_error_eV": 0.27, "barrier_standard_error_is": "from the 0.27 eV by which such a contact's cells usually scatter", "chemical_potentials_against_the_elements_eV": {"Si": -0.36, "C": -0.36, "Sc": -0.58, "Co": -1.73}, "cells": [{"contact_face": "(001)", "contact_strains_percent": [0.5, -0.8], "area_angstrom2": 73.8, "formula": "C128Co10Sc39Si83", "electron_barrier_eV": 0.83, "hole_barrier_eV": 2.08, "interface_energy_J_per_m2": 1.52, "rough_electron_barrier_at_the_opposite_face_eV": 0.86, "k_mesh": [4, 4, 1], "largest_force_eV_per_angstrom": 0.067, "relaxation_settled": true, "thickest_mixed_layer_angstrom": 0.0, "contact_atoms": 96, "contact_atoms_over_3.6_angstrom_from_the_semiconductors": 64, "structure_from_the_learned_potential": {"lattice_angstrom": [[6.153, 5.329, 0.0], [-4.615, 7.993, 0.0], [-1.934, -4.528, 37.953]], "species": ["C", "C", "C", "C", "C", "C", "C", "C", "C", "C", "Sc", "Sc", "Sc", "Sc", "Sc", "Sc", "Sc", "Sc", "Sc", "Sc", "C", "C", "Si", "C", "Si", "C", "C", "C", "C", "Si", "Si", "Si", "Si", "Si", "Si", "Si", "Si", "Si", "C", "C", "C", "C", "C", "C", "C", "C", "C", "Si", "Si", "Si", "Si", "Si", "Si", "Si", "Si", "Si", "C", "C", "C", "C", "C", "C", "C", "C", "C", "Si", "Si", "Si", "Si", "Si", "Si", "Si", "Si", "Si", "C", "C", "C", "C", "C", "C", "C", "C", "C", "Si", "Si", "Si", "Si", "Si", "Si", "Si", "Si", "Si", "C", "C", "C", "C", "C", "C", "C", "C", "C", "Si", "Si", "Si", "Si", "Si", "Si", "Si", "Si", "Si", "C", "C", "C", "C", "C", "C", "C", "C", "C", "Si", "Si", "Si", "Si", "Si", "Si", "Si", "Si", "Si", "C", "C", "C", "C", "C", "C", "C", "C", "C", "Si", "Si", "Si", "Si", "Si", "Si", "Si", "Si", "Si", "C", "C", "C", "C", "C", "C", "C", "C", "C", "Si", "Si", "Si", "Si", "Si", "Si", "Si", "Si", "Si", "C", "C", "C", "C", "C", "C", "C", "C", "C", "Si", "Si", "Si", "Si", "Si", "Si", "Si", "Si", "Si", "C", "C", "C", "C", "C", "C", "C", "C", "C", "Sc", "Sc", "Sc", "Sc", "Sc", "Sc", "Sc", "Sc", "Sc", "C", "C", "C", "C", "C", "C", "C", "C", "C", "C", "Co", "Co", "Co", "Co", "Co", "Sc", "Sc", "Sc", "Sc", "Sc", "C", "C", "C", "C", "C", "C", "C", "C", "C", "C", "Sc", "Sc", "Sc", "Sc", "Sc", "Sc", "Sc", "Sc", "Sc", "Sc", "C", "C", "C", "C", "C", "C", "C", "C", "C", "C", "Co", "Co", "Co", "Co", "Co", "Sc", "Sc", "Sc", "Sc", "Sc"], "cartesian_positions_angstrom": [[-0.215, 6.879, -15.355], [3.157, 7.429, -15.283], [-3.6, 6.31, -15.265], [3.017, 8.844, -15.266], [-0.906, 11.045, -15.245], [-0.433, 8.27, -15.26], [-3.971, 7.697, -15.242], [0.369, 2.538, -15.215], [0.169, 3.972, -15.207], [3.482, 4.466, -15.21], [1.095, 9.972, -14.715], [1.656, 5.737, -14.52], [-1.6, 5.277, -14.506], [-2.451, 9.191, -14.467], [4.904, 6.164, -14.392], [2.125, 12.164, -12.983], [0.298, 3.039, -12.953], [3.57, 3.418, -12.936], [3.099, 8.548, -12.912], [-0.171, 8.212, -12.802], [1.317, 9.911, -12.511], [-1.388, 4.534, -12.331], [0.06, 5.692, -12.348], [-2.4, 8.046, -12.276], [3.064, 6.011, -12.293], [-2.017, 9.466, -12.245], [1.682, 4.708, -12.223], [-0.584, 1.147, -12.211], [4.806, 5.198, -12.175], [1.486, 9.825, -10.623], [-1.548, 4.447, -10.473], [-2.928, 7.256, -10.433], [-1.616, 9.783, -10.425], [-0.076, 1.697, -10.371], [1.566, 4.45, -10.361], [4.669, 4.545, -10.354], [0.012, 6.989, -10.295], [3.056, 7.054, -10.224], [-0.021, 8.864, -9.908], [3.032, 8.898, -9.898], [1.608, 11.6, -9.906], [-0.004, 3.529, -9.839], [3.13, 3.569, -9.826], [-1.555, 6.191, -9.733], [-3.099, 8.934, -9.687], [1.533, 6.176, -9.623], [4.6, 6.228, -9.591], [1.564, 11.562, -7.934], [0.002, 8.877, -7.934], [3.06, 8.896, -7.921], [-0.005, 3.548, -7.892], [3.092, 3.558, -7.882], [-1.548, 6.211, -7.854], [-3.081, 8.894, -7.831], [1.533, 6.2, -7.779], [4.614, 6.218, -7.763], [0.021, 10.656, -7.313], [3.064, 10.656, -7.274], [1.535, 8.006, -7.268], [-1.527, 7.999, -7.263], [1.543, 2.682, -7.255], [-1.551, 2.69, -7.252], [-0.019, 5.314, -7.234], [-4.604, 7.982, -7.224], [3.077, 5.311, -7.201], [3.07, 10.657, -5.36], [-1.529, 7.997, -5.356], [0.009, 10.656, -5.375], [4.612, 8.008, -5.348], [-0.009, 5.322, -5.339], [1.539, 8.004, -5.355], [0.008, -0.008, -5.336], [1.54, 2.672, -5.349], [3.077, 5.32, -5.321], [1.537, 11.54, -4.724], [-3.07, 8.884, -4.726], [3.085, 3.543, -4.722], [3.074, 8.886, -4.723], [-1.545, 6.218, -4.728], [0.004, 8.886, -4.73], [4.618, 6.222, -4.722], [0.0, 3.551, -4.717], [1.534, 6.221, -4.724], [1.538, 11.546, -2.831], [-3.077, 8.882, -2.831], [3.077, 3.553, -2.831], [3.077, 8.882, -2.831], [-1.538, 6.217, -2.831], [0.0, 8.882, -2.831], [4.615, 6.217, -2.831], [0.0, 3.553, -2.831], [1.538, 6.217, -2.831], [4.615, 4.441, -2.204], [0.0, 1.776, -2.204], [1.538, 4.441, -2.204], [1.538, 9.77, -2.204], [-3.077, 7.105, -2.204], [-1.538, 9.77, -2.204], [3.077, 7.105, -2.204], [-1.538, 4.441, -2.204], [0.0, 7.105, -2.204], [4.615, 4.441, -0.317], [0.0, 1.776, -0.317], [1.538, 4.441, -0.317], [1.538, 9.77, -0.317], [-3.077, 7.105, -0.317], [-1.538, 9.77, -0.317], [3.077, 7.105, -0.317], [-1.538, 4.441, -0.317], [0.0, 7.105, -0.317], [3.077, 10.658, 0.307], [-1.538, 7.993, 0.307], [0.0, 10.658, 0.307], [4.615, 7.993, 0.307], [0.0, 5.329, 0.307], [1.538, 7.993, 0.307], [0.0, 0.0, 0.307], [1.538, 2.664, 0.307], [3.077, 5.329, 0.307], [3.077, 10.658, 2.2], [-1.538, 7.993, 2.2], [0.0, 10.658, 2.2], [4.615, 7.993, 2.2], [0.0, 5.329, 2.2], [1.538, 7.993, 2.2], [0.0, 0.0, 2.2], [1.538, 2.664, 2.2], [3.077, 5.329, 2.2], [4.615, 4.441, 2.831], [0.0, 1.776, 2.831], [1.538, 4.441, 2.831], [1.538, 9.77, 2.831], [-3.077, 7.105, 2.831], [-1.538, 9.77, 2.831], [3.077, 7.105, 2.831], [-1.538, 4.441, 2.831], [0.0, 7.105, 2.831], [4.613, 4.44, 4.712], [-0.001, 1.776, 4.718], [1.536, 4.44, 4.715], [1.538, 9.766, 4.711], [-3.073, 7.104, 4.715], [-1.537, 9.769, 4.714], [3.073, 7.101, 4.715], [-1.538, 4.438, 4.715], [0.002, 7.102, 4.715], [1.538, 11.543, 5.337], [-3.074, 8.882, 5.35], [3.073, 3.553, 5.348], [3.076, 8.877, 5.348], [-1.533, 6.212, 5.351], [0.001, 8.878, 5.346], [4.611, 6.216, 5.35], [-0.001, 3.553, 5.357], [1.536, 6.213, 5.357], [1.538, 11.543, 7.203], [3.073, 8.877, 7.221], [3.067, 3.558, 7.221], [-0.0, 8.871, 7.221], [4.606, 6.212, 7.226], [-3.072, 8.878, 7.227], [-1.523, 6.209, 7.228], [0.001, 3.562, 7.234], [1.538, 6.21, 7.24], [-3.074, 5.326, 7.833], [-0.007, 10.653, 7.828], [-0.003, -0.001, 7.83], [-1.536, 2.665, 7.856], [1.541, 7.991, 7.861], [-1.534, 7.983, 7.861], [1.531, 2.663, 7.868], [3.071, 5.325, 7.879], [0.008, 5.325, 7.909], [-3.047, 5.38, 9.698], [1.535, 13.263, 9.69], [-0.014, 10.714, 9.689], [-1.556, 2.674, 9.725], [1.519, 7.958, 9.742], [1.524, 2.718, 9.743], [-1.527, 7.92, 9.742], [3.063, 5.294, 9.785], [0.055, 5.356, 9.831], [1.538, 11.56, 10.353], [4.601, 6.186, 10.396], [-3.074, 8.83, 10.383], [3.079, 8.889, 10.408], [-1.531, 6.203, 10.438], [0.005, 8.867, 10.41], [3.074, 3.556, 10.442], [1.569, 6.241, 10.489], [-0.011, 3.561, 10.505], [-1.54, 9.739, 11.767], [1.554, 9.896, 11.768], [-0.022, 1.582, 11.787], [3.1, 7.037, 12.053], [-1.587, 4.556, 12.021], [-2.962, 7.21, 12.873], [0.268, 7.5, 12.89], [4.5, 4.215, 12.873], [1.254, 3.899, 12.933], [2.715, 5.33, 13.793], [-0.178, 0.504, 13.733], [1.79, 10.878, 13.741], [-1.145, 6.089, 13.837], [-1.429, 8.912, 13.77], [-1.61, 10.483, 13.782], [1.971, 9.373, 13.808], [-0.388, 2.024, 13.821], [-0.591, 4.768, 13.904], [2.136, 6.633, 13.905], [-0.532, 3.31, 15.29], [-1.284, 7.544, 15.247], [2.873, 3.853, 15.238], [2.119, 8.08, 15.273], [1.568, 12.355, 15.196], [0.782, 5.697, 15.406], [0.165, 9.917, 15.151], [4.188, 6.332, 15.214], [-2.608, 5.058, 15.235], [1.416, 1.47, 15.153], [-0.826, 4.708, 16.773], [-1.434, 8.982, 16.713], [2.644, 5.25, 16.733], [1.936, 9.515, 16.733], [-0.18, 0.452, 16.704], [-0.36, 1.872, 16.736], [-1.061, 6.143, 16.754], [-1.6, 10.402, 16.715], [2.413, 6.684, 16.756], [1.758, 10.938, 16.706], [1.11, 3.547, 17.5], [0.467, 7.842, 17.5], [4.496, 4.093, 17.481], [3.865, 8.36, 17.515], [-2.921, 7.294, 17.488], [-0.907, 5.436, 18.99], [-1.527, 9.693, 18.978], [2.496, 5.958, 18.966], [1.847, 10.23, 18.976], [-0.283, 1.157, 18.983], [0.577, 7.109, 19.735], [-0.037, 11.37, 19.743], [3.98, 7.642, 19.743], [-2.834, 6.577, 19.749], [1.22, 2.847, 19.743], [1.032, 4.286, 19.744], [0.352, 8.543, 19.744], [4.397, 4.814, 19.741], [3.754, 9.078, 19.754], [-3.026, 8.01, 19.756], [0.87, 5.718, 21.198], [0.131, 9.936, 21.245], [4.191, 6.235, 21.22], [-2.642, 5.153, 21.221], [1.404, 1.428, 21.248], [2.15, 8.104, 21.175], [1.533, 12.322, 21.249], [-0.566, 3.317, 21.175], [-1.245, 7.561, 21.202], [2.826, 3.826, 21.231]]}, "structure_relaxed_in_r2scan": {"lattice_angstrom": [[6.153, 5.329, 0.0], [-4.615, 7.993, 0.0], [-1.961, -4.515, 38.024]], "species": ["C", "C", "C", "C", "C", "C", "C", "C", "C", "C", "Sc", "Sc", "Sc", "Sc", "Sc", "Sc", "Sc", "Sc", "Sc", "Sc", "C", "C", "Si", "C", "Si", "C", "C", "C", "C", "Si", "Si", "Si", "Si", "Si", "Si", "Si", "Si", "Si", "C", "C", "C", "C", "C", "C", "C", "C", "C", "Si", "Si", "Si", "Si", "Si", "Si", "Si", "Si", "Si", "C", "C", "C", "C", "C", "C", "C", "C", "C", "Si", "Si", "Si", "Si", "Si", "Si", "Si", "Si", "Si", "C", "C", "C", "C", "C", "C", "C", "C", "C", "Si", "Si", "Si", "Si", "Si", "Si", "Si", "Si", "Si", "C", "C", "C", "C", "C", "C", "C", "C", "C", "Si", "Si", "Si", "Si", "Si", "Si", "Si", "Si", "Si", "C", "C", "C", "C", "C", "C", "C", "C", "C", "Si", "Si", "Si", "Si", "Si", "Si", "Si", "Si", "Si", "C", "C", "C", "C", "C", "C", "C", "C", "C", "Si", "Si", "Si", "Si", "Si", "Si", "Si", "Si", "Si", "C", "C", "C", "C", "C", "C", "C", "C", "C", "Si", "Si", "Si", "Si", "Si", "Si", "Si", "Si", "Si", "C", "C", "C", "C", "C", "C", "C", "C", "C", "Si", "Si", "Si", "Si", "Si", "Si", "Si", "Si", "Si", "C", "C", "C", "C", "C", "C", "C", "C", "C", "Sc", "Sc", "Sc", "Sc", "Sc", "Sc", "Sc", "Sc", "Sc", "C", "C", "C", "C", "C", "C", "C", "C", "C", "C", "Co", "Co", "Co", "Co", "Co", "Sc", "Sc", "Sc", "Sc", "Sc", "C", "C", "C", "C", "C", "C", "C", "C", "C", "C", "Sc", "Sc", "Sc", "Sc", "Sc", "Sc", "Sc", "Sc", "Sc", "Sc", "C", "C", "C", "C", "C", "C", "C", "C", "C", "C", "Co", "Co", "Co", "Co", "Co", "Sc", "Sc", "Sc", "Sc", "Sc"], "cartesian_positions_angstrom": [[-0.227, 6.825, -15.473], [3.214, 7.441, -15.316], [-3.634, 6.279, -15.314], [3.01, 8.852, -15.339], [-0.877, 11.029, -15.296], [-0.399, 8.214, -15.298], [-3.925, 7.691, -15.279], [0.392, 2.542, -15.257], [0.167, 3.969, -15.249], [3.477, 4.452, -15.248], [1.098, 9.927, -14.718], [1.667, 5.74, -14.519], [-1.596, 5.308, -14.53], [-2.421, 9.192, -14.5], [4.919, 6.151, -14.419], [2.129, 12.176, -13.038], [0.304, 3.045, -13.022], [3.541, 3.448, -13.023], [3.172, 8.563, -13.014], [-0.202, 8.3, -12.718], [1.365, 9.879, -12.486], [-1.374, 4.582, -12.338], [0.06, 5.748, -12.381], [-2.358, 8.016, -12.238], [3.059, 6.03, -12.295], [-2.08, 9.5, -12.27], [1.666, 4.736, -12.232], [-0.632, 1.203, -12.239], [4.782, 5.185, -12.191], [1.504, 9.821, -10.615], [-1.545, 4.452, -10.486], [-2.923, 7.248, -10.433], [-1.636, 9.784, -10.441], [-0.09, 1.708, -10.391], [1.565, 4.459, -10.381], [4.675, 4.542, -10.365], [0.002, 6.992, -10.28], [3.062, 7.041, -10.228], [-0.026, 8.871, -9.899], [3.041, 8.892, -9.869], [1.606, 11.594, -9.888], [-0.004, 3.536, -9.831], [3.125, 3.57, -9.824], [-1.561, 6.187, -9.708], [-3.114, 8.931, -9.69], [1.53, 6.178, -9.608], [4.609, 6.221, -9.583], [1.566, 11.559, -7.936], [-0.004, 8.877, -7.94], [3.063, 8.893, -7.922], [-0.004, 3.547, -7.901], [3.093, 3.559, -7.895], [-1.552, 6.207, -7.851], [-3.088, 8.894, -7.844], [1.532, 6.2, -7.783], [4.618, 6.216, -7.771], [0.018, 10.657, -7.302], [3.063, 10.653, -7.256], [1.532, 8.006, -7.26], [-1.534, 8.0, -7.258], [1.544, 2.681, -7.25], [-1.549, 2.686, -7.242], [-0.018, 5.313, -7.222], [-4.604, 7.981, -7.215], [3.078, 5.312, -7.196], [3.068, 10.656, -5.359], [-1.532, 7.998, -5.36], [0.007, 10.656, -5.376], [4.611, 8.007, -5.35], [-0.01, 5.32, -5.341], [1.536, 8.004, -5.359], [0.007, -0.01, -5.339], [1.539, 2.672, -5.354], [3.076, 5.318, -5.328], [1.536, 11.54, -4.717], [-3.072, 8.884, -4.72], [3.083, 3.544, -4.716], [3.073, 8.884, -4.717], [-1.545, 6.219, -4.721], [0.001, 8.886, -4.725], [4.618, 6.221, -4.717], [0.0, 3.55, -4.71], [1.534, 6.22, -4.719], [1.538, 11.546, -2.831], [-3.077, 8.882, -2.831], [3.077, 3.553, -2.831], [3.077, 8.882, -2.831], [-1.538, 6.217, -2.831], [0.0, 8.882, -2.831], [4.615, 6.217, -2.831], [0.0, 3.553, -2.831], [1.538, 6.217, -2.831], [4.615, 4.441, -2.204], [0.0, 1.776, -2.204], [1.538, 4.441, -2.204], [1.538, 9.77, -2.204], [-3.077, 7.105, -2.204], [-1.538, 9.77, -2.204], [3.077, 7.105, -2.204], [-1.538, 4.441, -2.204], [0.0, 7.105, -2.204], [4.615, 4.441, -0.317], [0.0, 1.776, -0.317], [1.538, 4.441, -0.317], [1.538, 9.77, -0.317], [-3.077, 7.105, -0.317], [-1.538, 9.77, -0.317], [3.077, 7.105, -0.317], [-1.538, 4.441, -0.317], [0.0, 7.105, -0.317], [3.077, 10.658, 0.307], [-1.538, 7.993, 0.307], [0.0, 10.658, 0.307], [4.615, 7.993, 0.307], [0.0, 5.329, 0.307], [1.538, 7.993, 0.307], [0.0, 0.0, 0.307], [1.538, 2.664, 0.307], [3.077, 5.329, 0.307], [3.077, 10.658, 2.2], [-1.538, 7.993, 2.2], [0.0, 10.658, 2.2], [4.615, 7.993, 2.2], [0.0, 5.329, 2.2], [1.538, 7.993, 2.2], [0.0, 0.0, 2.2], [1.538, 2.664, 2.2], [3.077, 5.329, 2.2], [4.615, 4.441, 2.831], [0.0, 1.776, 2.831], [1.538, 4.441, 2.831], [1.538, 9.77, 2.831], [-3.077, 7.105, 2.831], [-1.538, 9.77, 2.831], [3.077, 7.105, 2.831], [-1.538, 4.441, 2.831], [0.0, 7.105, 2.831], [4.616, 4.441, 4.717], [0.002, 1.775, 4.723], [1.539, 4.441, 4.72], [1.541, 9.766, 4.716], [-3.07, 7.104, 4.72], [-1.535, 9.767, 4.719], [3.077, 7.101, 4.719], [-1.535, 4.439, 4.719], [0.005, 7.102, 4.718], [1.542, 11.544, 5.332], [-3.07, 8.881, 5.348], [3.076, 3.552, 5.342], [3.08, 8.876, 5.34], [-1.529, 6.213, 5.347], [0.005, 8.876, 5.341], [4.614, 6.217, 5.347], [0.002, 3.553, 5.351], [1.54, 6.214, 5.353], [1.544, 11.541, 7.213], [3.08, 8.875, 7.226], [3.074, 3.556, 7.23], [0.006, 8.867, 7.228], [4.613, 6.211, 7.237], [-3.066, 8.876, 7.238], [-1.517, 6.209, 7.239], [0.006, 3.559, 7.242], [1.548, 6.208, 7.25], [-3.068, 5.32, 7.822], [-0.001, 10.647, 7.816], [0.003, -0.001, 7.83], [-1.531, 2.665, 7.856], [1.551, 7.992, 7.859], [-1.526, 7.984, 7.862], [1.536, 2.661, 7.862], [3.082, 5.322, 7.874], [0.016, 5.321, 7.897], [-3.038, 5.364, 9.698], [1.548, 13.264, 9.706], [-0.002, 10.699, 9.687], [-1.548, 2.673, 9.741], [1.532, 7.958, 9.759], [1.532, 2.71, 9.753], [-1.516, 7.924, 9.764], [3.072, 5.298, 9.796], [0.056, 5.354, 9.832], [1.546, 11.545, 10.311], [4.612, 6.194, 10.389], [-3.064, 8.836, 10.374], [3.09, 8.884, 10.422], [-1.534, 6.194, 10.402], [0.023, 8.866, 10.406], [3.091, 3.543, 10.406], [1.575, 6.235, 10.46], [-0.006, 3.547, 10.492], [-1.527, 9.768, 11.791], [1.565, 9.95, 11.788], [-0.012, 1.562, 11.813], [3.093, 7.036, 12.11], [-1.559, 4.609, 12.061], [-2.952, 7.24, 13.029], [0.278, 7.579, 13.048], [4.473, 4.241, 12.989], [1.236, 3.89, 13.04], [2.705, 5.366, 13.815], [-0.18, 0.527, 13.768], [1.747, 10.88, 13.764], [-1.154, 6.087, 13.857], [-1.445, 8.943, 13.817], [-1.651, 10.478, 13.816], [1.923, 9.372, 13.839], [-0.409, 2.036, 13.843], [-0.603, 4.749, 13.948], [2.133, 6.686, 13.947], [-0.574, 3.319, 15.335], [-1.312, 7.556, 15.313], [2.862, 3.865, 15.302], [2.113, 8.102, 15.329], [1.531, 12.363, 15.266], [0.771, 5.71, 15.415], [0.139, 9.932, 15.178], [4.166, 6.346, 15.223], [-2.625, 5.067, 15.224], [1.389, 1.495, 15.179], [-0.834, 4.725, 16.798], [-1.452, 8.995, 16.745], [2.618, 5.262, 16.773], [1.921, 9.537, 16.764], [-0.191, 0.467, 16.735], [-0.379, 1.878, 16.764], [-1.069, 6.156, 16.784], [-1.625, 10.413, 16.749], [2.377, 6.694, 16.792], [1.738, 10.947, 16.736], [1.096, 3.569, 17.532], [0.451, 7.851, 17.535], [4.476, 4.109, 17.518], [3.85, 8.375, 17.543], [-2.932, 7.303, 17.52], [-0.926, 5.445, 19.012], [-1.541, 9.704, 19.01], [2.482, 5.975, 19.001], [1.836, 10.242, 19.013], [-0.291, 1.17, 19.01], [0.557, 7.12, 19.77], [-0.046, 11.381, 19.782], [3.976, 7.658, 19.764], [-2.838, 6.591, 19.786], [1.202, 2.865, 19.778], [1.013, 4.304, 19.777], [0.326, 8.556, 19.78], [4.385, 4.816, 19.776], [3.737, 9.095, 19.783], [-3.038, 8.017, 19.8], [0.816, 5.717, 21.229], [0.114, 9.955, 21.281], [4.188, 6.248, 21.23], [-2.638, 5.16, 21.254], [1.391, 1.445, 21.281], [2.116, 8.11, 21.2], [1.524, 12.338, 21.298], [-0.574, 3.323, 21.204], [-1.251, 7.56, 21.26], [2.816, 3.854, 21.272]]}}], "notes_on_the_results": {"notes": ["the search could add or remove atoms at the chemical potentials given, as if from a reservoir, and the interface energy includes what that gained; had the two crystals been their only source, with pure elements left over, the same cells would give 2.35 J/m², or less if those elements reacted in turn"]}, "run_times": ["structure search with the learned potential PET-MAD, 4 runs (186 to 260 atoms): 946 to 1,614 s each on 16 vCPUs (AMD EPYC, Intel Xeon).", "r²SCAN relaxation in our DFT code (260 atoms): 362 s on 16 vCPUs (AMD EPYC).", "r²SCAN single point in our DFT code (260 atoms): 4,918 s on 16 vCPUs (Intel Xeon)."]}